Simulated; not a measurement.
{"formula": "Ru2AlGe", "space_group": "Pmma", "property": "orbital make-up of the electronic states", "method": {"name": "r²SCAN, with Löwdin's projections of the states", "program": "our DFT code", "known_error": "In our tests on 61 crystals, our DFT code and VASP agreed within 0.05 eV on a centre and 1 point on a share nine times in ten, but another choice of orbitals often changes a share by 10 to 60% of itself, and typically moves a centre by 0.1 eV, or by 0.3 for an early metal's d and 0.7 for a metal's p."}, "notes": ["Our DFT code projects the states on free atoms' orbitals, made orthogonal by Löwdin's method, and our own script averages over energy, so counts and shares are approximate.", "A shell's centre is the mean energy of the middle 80% of its filled states, over all its element's atoms, and its marks are the means around their 10% and 90% points. Its count includes its share of the bonds, so a formally empty shell has one too.", "Energies are from the Fermi level, and states are counted down to −12 eV, or −17 for Al 3p, Ge 4s and Ge 4p. A shell may have gaps between its marks, so its centre is a mean and needn't be a level. Weight in a distant band can pull a mark far out, and the centre too.", "Densities of states are of both spins, and are converged to about 5%, except beside narrow peaks and in dips. Those at the Fermi level are averaged over about 0.1 eV, so beside a steep edge they take in its tail.", "The rest of the states lies in shells that aren't named, such as most elements' outer s, or in no orbital, as between the atoms. Most metals' empty p shells aren't projected on, so their neighbours' counts and shares take in part of that weight."], "structure": {"cell": {"a": 4.217, "b": 2.995, "c": 8.469}, "sites": [["Ru", "2e", 0.25, 0, 0.1182], ["Ru", "2e", 0.25, 0, 0.629], ["Al", "2f", 0.25, 0.5, 0.3798], ["Ge", "2f", 0.25, 0.5, 0.8669]], "relaxed_in": "r²SCAN", "starting_structure": "a calculated one from the Alexandria database"}, "values": {"filled_shells": {"Ru 4d": {"electrons_per_atom": 7.6, "centre_eV": -2.34, "lower_mark_eV": -5.4, "upper_mark_eV": -0.6}, "Al 3p": {"electrons_per_atom": 2.0, "centre_eV": -3.99, "lower_mark_eV": -8.0, "upper_mark_eV": -1.1}, "Ge 4s": {"electrons_per_atom": 1.2, "centre_eV": -9.85, "lower_mark_eV": -11.6, "upper_mark_eV": -5.4}, "Ge 4p": {"electrons_per_atom": 2.5, "centre_eV": -4.56, "lower_mark_eV": -7.8, "upper_mark_eV": -1.5}}, "states_at_the_fermi_level_per_eV_per_atom": 0.49, "mean_states_per_eV_per_atom_in_ranges_from_the_fermi_level": {"−1.5 to 0 eV": 1.05, "−0.3 to 0 eV": 0.7, "0 to 0.3 eV": 0.29, "0 to 1.5 eV": 0.19}, "shares_at_the_fermi_level_percent": {"Ru 4d": 81, "Al 3p": 6, "Ge 4p": 6, "Ge 4s": 3, "the rest": 5}, "states_at_the_fermi_level_per_eV_per_atom_of_its_element": {"Ru 4d": 0.79, "Al 3p": 0.11, "Ge 4s": 0.055, "Ge 4p": 0.11}}, "ground_state": {"method": "r²SCAN", "program": "our DFT code", "energy_above_hull_meV_per_atom": 6, "magnetic_order": "none"}, "notes_on_the_results": {"notes": ["Within 1.5 eV of the Fermi level the density of states, per eV and atom and averaged over about 0.1 eV, is highest (1.38) at −1.00 eV. It stays above half of that from −2.53 to −0.12 eV, which reaches beyond those 1.5 eV. Within 1.5 eV of the Fermi level it is lowest (0.097) at +1.20 eV."]}, "run_times": {"this_property": ["Our DFT code, r²SCAN single point with density of states (8 atoms, 540 k-points, 2,816-point k-mesh for the density of states): 29 s on 16 vCPUs (Intel Xeon)."]}}